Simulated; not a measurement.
{"formula": "Cu3MgFe2O8", "space_group": "R-3m", "property": "magnetic moments under pressure", "method": {"name": "r²SCAN+U (U = 2.5 eV on Fe), from cells of slightly less and more volume with the shape and atoms relaxed, at 0 K", "program": "dft", "known_error": "In our tests of r²SCAN on three strongly magnetic metals, the net moment's fall with pressure was within 12% of the measured one in two of them, but three times too small in YFe₂, and in 29 crystals whose d ln m/d ln V was 1 or more, another meta-GGA found no magnetic order in half, and typically differed by a factor of two in the rest."}, "notes": ["The remaining notes are on the crystal's structure and ground state.", "r²SCAN binds monovalent Cu in oxides too weakly against divalent Cu and the metal, by about 0.1 eV for each Cu atom in our test against measurement. So it makes Cu₂O unstable against CuO and Cu, though the real one is stable.", "r²SCAN+U can choose the wrong magnetic order, or give one to a crystal that really has none."], "caution": "The crystal's structure or ground state is in some doubt; see the notes after the results.", "structure": {"cell": {"a": 5.864, "c": 14.327}, "sites": [["Cu", "9d", 0.5, 0, 0.5], ["Mg", "3a", 0, 0, 0], ["Fe", "6c", 0, 0, 0.3794], ["O", "6c", 0, 0, 0.2479], ["O", "18h", 0.158, 0.842, 0.089]], "relaxed_in": "r²SCAN+U (U = 2.5 eV on Fe)", "starting_structure": "a calculated one, made by putting other elements into a structure from the Materials Project or the Crystallography Open Database and relaxing it with the learned potential PET-OMat"}, "values": {"log_moment_slope_with_log_volume": 0.21, "hydrostatic_bulk_modulus_GPa": 189}, "ground_state": {"method": "r²SCAN+U", "program": "dft", "energy_above_hull_meV_per_atom": 21, "magnetic_order": "ferrimagnetic"}, "notes_on_the_results": {"notes": ["With 2% less and more volume (steps of 0.02 in ln V), and the shape and atoms relaxed, in the same magnetic order, the pressure changes by +3.95 and −3.62 GPa, which is a bulk modulus of 189 GPa. Each 1% of volume changes a by 0.33% and c by 0.34%.", "The integral of the spin density's size, which is 0.89 μB per atom, changes by −0.43% when squeezed and by +0.41% when stretched, so d ln m/d ln V is 0.21. The net moment doesn't change.", "The remaining notes are on the crystal's structure and ground state.", "The crystal comes out as a metal with its U, which suits insulators: a U favours moments, and an order of charges or orbitals that would open a gap can be missed."]}, "run_times": {"this_property": ["r²SCAN+U relaxation in a fixed cell, 5 runs (14 atoms, 9×9×9 k-mesh, spin-polarised): from 21 s (1 step) to 43 s (4 steps) on 16 vCPUs (AMD EPYC), summing to 2.6 min."]}}